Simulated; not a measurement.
{"material": "amorphous In₆₂Sn₃₈ oxide", "family": "amorphous oxide semiconductors", "design": {"base": "Sn", "second": "In", "second_percent": 62, "third": null, "third_percent": 0, "fourth": null, "fourth_percent": 0}, "nominal_atomic_percent": {"In": 23.05, "O": 62.83, "Sn": 14.13}, "method": "One cell of this glass, which learned potentials quenched from the melt and DFT then relaxed. One cell's values scatter about the glass's. Springs kept the hot anions from pairing. So fast a quench leaves more disorder than a real glass has, and the composition may really crystallise or unmix. VASP then calculated the cells in r²SCAN+rVV10 at one k-point, without spin. A learned potential proposes how the ions follow a strain or a field, and directions in which it slides are pinned. That can leave one cell's modulus a fifth too high. The moduli are Voigt's averages, an upper bound. Neighbours are counted within 1.32 times the cation's usual distance to its three nearest anions, and their means are over the cations. The mean bond length averages each kind of bond's median. The formation energy is from the elements' crystals and molecules, with no correction. The electrons' responses are plain r²SCAN's. The spectrum is of independent electrons on a finer mesh, with the empty bands raised by HSE06's shift. Tauc's line is fitted where α is 30,000 to 200,000 per cm, and no gap is given where it ends well below the cells' lowest transitions. The index is at 633 nm, from ε∞ in a finite field, with that spectrum's dispersion.", "check_against_measurements": {"summary": "Against measurements on dense films and bulk glasses of oxides and oxynitrides, this method's mean error, and its root-mean-square error in a change, were: density 1% low and 5% (45 cases); Young's modulus 18% low and 21% (29 cases); index 1% high and 3% (34 cases); dielectric constant κ 3% low and 37% (76 cases); Tauc gap 13% low and 23% (31 cases, and 1 with no value). Over amorphous materials of all sorts, they were 1% high and 2% for 50 bond lengths, and 1% high and 13% for 53 coordination numbers. No formation energy or thermal conductivity was compared.", "properties": {"density": {"bar": "met", "least_change_taken_as_resolved": "12%"}, "Young's modulus": {"bar": "missed, with an error in a change of 21% (23% among films), against a bar of 11% and 64% for predicting no change", "least_change_taken_as_resolved": "26%"}, "refractive index": {"bar": "missed, with an error in a change of 4.1% among films, against a bar of 3.5% and 19% for predicting no change", "least_change_taken_as_resolved": "7%"}, "dielectric constant κ": {"bar": "missed, with an error in a change of 37% (45% among films), against a bar of 15% and 90% for predicting no change", "least_change_taken_as_resolved": "57%"}, "mean bond length": {"bar": "missed, with an error in a change of 2.7% among films, against a bar of 2% and 22% for predicting no change", "least_change_taken_as_resolved": "4%"}, "mean coordination number": {"bar": "missed, with an error in a change of 13% (15% among films), against a bar of 10% and 69% for predicting no change", "least_change_taken_as_resolved": "17%"}}}, "atoms_in_the_cell": {"In": 22, "O": 61, "Sn": 14}, "density_g_per_cm3": 6.883, "youngs_modulus_gpa": 110.476, "mean_coordination": 5.778, "mean_bond_length_angstrom": 2.122, "formation_energy_ev_per_atom": -1.78, "bulk_modulus_gpa": 104.755, "shear_modulus_gpa": 41.713, "failures": [], "structure_from_the_learned_potential": {"cubic_cell_side_angstrom": 10.777, "positions_angstrom": {"In": [[1.529, 1.35, 6.299], [0.19, 6.46, 10.142], [5.419, 6.507, 5.241], [0.351, 4.555, 2.283], [3.097, 4.295, 3.863], [6.651, 0.192, 0.803], [1.742, 7.618, 2.049], [8.894, 1.561, 3.852], [3.447, 2.469, 0.988], [9.807, 9.765, 5.538], [7.413, 2.923, 8.62], [8.766, 3.382, 0.734], [5.195, 7.191, 1.908], [6.671, 9.681, 3.861], [6.653, 10.13, 6.9], [4.804, 8.266, 9.449], [4.413, 1.248, 4.455], [1.186, 1.34, 3.022], [10.233, 4.284, 6.828], [8.148, 6.505, 3.291], [0.568, 3.134, 9.377], [4.159, 0.901, 8.894]], "O": [[5.356, 2.613, 8.846], [2.432, 9.057, 0.633], [5.279, 9.996, 8.431], [10.036, 2.56, 2.368], [8.316, 10.022, 10.485], [10.534, 7.474, 1.201], [3.813, 5.187, 8.214], [0.843, 7.775, 6.749], [0.116, 9.152, 9.477], [5.706, 2.232, 5.815], [7.914, 10.752, 5.18], [1.274, 8.385, 4.074], [8.67, 9.179, 7.453], [1.724, 5.873, 3.251], [1.958, 3.295, 2.304], [2.195, 0.847, 1.232], [2.893, 7.843, 8.535], [2.526, 3.297, 10.056], [0.999, 5.433, 8.556], [10.709, 0.673, 4.563], [3.714, 8.308, 2.871], [7.083, 2.228, 0.92], [3.426, 1.865, 7.194], [4.582, 0.765, 0.23], [2.423, 10.159, 6.298], [6.616, 7.264, 8.908], [1.219, 5.297, 5.789], [5.439, 0.124, 2.663], [5.322, 9.05, 0.658], [5.035, 10.06, 5.245], [0.022, 10.671, 7.234], [8.089, 10.315, 2.415], [7.421, 4.372, 10.124], [0.913, 2.936, 7.34], [7.074, 5.409, 4.708], [7.2, 2.776, 3.529], [2.286, 10.737, 9.13], [2.118, 6.162, 0.382], [2.446, 2.255, 4.643], [9.038, 2.968, 5.586], [2.895, 10.676, 3.515], [4.761, 3.988, 0.554], [3.561, 7.336, 5.776], [6.365, 7.684, 3.571], [7.784, 0.87, 8.149], [10.491, 4.467, 0.287], [10.56, 1.144, 9.966], [9.362, 6.14, 6.405], [7.771, 7.568, 1.269], [9.397, 8.087, 4.368], [4.186, 4.702, 5.621], [4.879, 5.383, 2.969], [6.619, 4.311, 7.182], [4.482, 2.711, 2.914], [5.032, 6.488, 10.708], [7.56, 5.05, 1.751], [6.674, 7.911, 6.306], [10.771, 10.239, 1.652], [9.406, 3.47, 8.619], [9.039, 6.746, 9.365], [9.907, 5.508, 3.665]], "Sn": [[8.131, 7.217, 7.537], [0.2, 6.803, 4.861], [3.812, 10.132, 1.669], [3.102, 9.045, 4.776], [9.38, 10.626, 8.817], [3.514, 5.098, 10.22], [1.54, 9.291, 7.903], [6.031, 3.759, 2.139], [1.08, 10.496, 10.766], [4.618, 3.487, 7.176], [7.178, 3.58, 5.381], [7.375, 6.269, 10.499], [9.22, 9.057, 1.27], [2.321, 6.283, 7.217]]}}, "structure_relaxed_by_dft": {"cubic_cell_side_angstrom": 10.76, "positions_angstrom": {"In": [[1.517, 1.347, 6.287], [0.191, 6.481, 10.11], [5.41, 6.496, 5.222], [0.351, 4.563, 2.264], [3.084, 4.292, 3.857], [6.64, 0.194, 0.799], [1.742, 7.61, 2.05], [8.877, 1.532, 3.823], [3.445, 2.463, 0.984], [9.796, 9.742, 5.528], [7.393, 2.92, 8.618], [8.755, 3.378, 0.72], [5.194, 7.18, 1.904], [6.657, 9.663, 3.865], [6.634, 10.114, 6.892], [4.787, 8.256, 9.437], [4.395, 1.256, 4.478], [1.178, 1.355, 3.015], [10.237, 4.263, 6.81], [8.142, 6.488, 3.289], [0.561, 3.131, 9.376], [4.141, 0.905, 8.871]], "O": [[5.336, 2.617, 8.841], [2.432, 9.043, 0.629], [5.252, 9.977, 8.408], [10.023, 2.556, 2.355], [8.306, 9.995, 10.476], [10.512, 7.456, 1.215], [3.816, 5.178, 8.2], [0.833, 7.762, 6.732], [0.119, 9.109, 9.471], [5.722, 2.237, 5.812], [7.902, 10.733, 5.184], [1.266, 8.38, 4.074], [8.655, 9.152, 7.444], [1.725, 5.873, 3.245], [1.956, 3.305, 2.278], [2.185, 0.85, 1.225], [2.884, 7.83, 8.519], [2.529, 3.284, 10.025], [1.007, 5.433, 8.537], [10.693, 0.662, 4.555], [3.712, 8.299, 2.872], [7.075, 2.223, 0.919], [3.449, 1.839, 7.13], [4.574, 0.763, 0.222], [2.408, 10.138, 6.292], [6.592, 7.254, 8.882], [1.231, 5.282, 5.77], [5.437, 0.124, 2.661], [5.318, 9.037, 0.657], [5.019, 10.044, 5.249], [0.012, 10.655, 7.231], [8.086, 10.312, 2.426], [7.387, 4.368, 10.111], [0.935, 2.929, 7.35], [7.063, 5.389, 4.691], [7.193, 2.763, 3.531], [2.275, 10.724, 9.112], [2.115, 6.162, 0.378], [2.416, 2.273, 4.631], [9.055, 2.944, 5.57], [2.886, 10.669, 3.511], [4.756, 3.989, 0.564], [3.552, 7.323, 5.77], [6.357, 7.669, 3.566], [7.753, 0.863, 8.147], [10.475, 4.476, 0.273], [10.531, 1.133, 9.956], [9.354, 6.121, 6.388], [7.75, 7.553, 1.261], [9.373, 8.077, 4.336], [4.172, 4.704, 5.617], [4.867, 5.379, 2.972], [6.624, 4.323, 7.176], [4.475, 2.702, 2.923], [5.019, 6.476, 10.692], [7.564, 5.031, 1.757], [6.654, 7.901, 6.284], [10.759, 10.223, 1.661], [9.386, 3.461, 8.605], [9.021, 6.726, 9.34], [9.898, 5.485, 3.668]], "Sn": [[8.109, 7.193, 7.511], [0.198, 6.79, 4.855], [3.808, 10.122, 1.67], [3.097, 9.035, 4.772], [9.354, 10.602, 8.803], [3.508, 5.089, 10.203], [1.528, 9.271, 7.891], [6.024, 3.75, 2.148], [1.075, 10.476, 10.75], [4.62, 3.484, 7.161], [7.2, 3.574, 5.382], [7.359, 6.264, 10.469], [9.204, 9.041, 1.294], [2.327, 6.267, 7.197]]}}, "run_times": ["melt and quench on the learned potential PET-MAD-S 1.6 (with VASP's single points, to correct its pressure), 6 runs (97 to 102 atoms): 2,914 to 6,738 s each on 16 vCPUs (AMD EPYC).", "r²SCAN+rVV10 relaxation in VASP, 6 runs (97 to 102 atoms): 578 to 2,314 s each on 16 vCPUs (AMD EPYC).", "r²SCAN response to a field in VASP, 4 runs (97 to 102 atoms): 1,902 to 4,080 s each on 16 vCPUs (AMD EPYC, Intel Xeon).", "r²SCAN+rVV10 force constants in VASP, 4 runs (97 to 102 atoms): 699 to 1,230 s each on 16 vCPUs (AMD EPYC).", "r²SCAN+rVV10 elastic constants in VASP, 6 runs (97 to 102 atoms): 1,122 to 2,299 s each on 16 vCPUs (AMD EPYC, Intel Xeon).", "HSE06 levels in VASP, 4 runs (97 to 102 atoms): 212 to 352 s each on 16 vCPUs (AMD EPYC, Intel Xeon).", "r²SCAN optical spectrum in VASP, 4 runs (97 to 102 atoms): 1,245 to 2,155 s each on 16 vCPUs (AMD EPYC, Intel Xeon)."]}